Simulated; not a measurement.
{"formula": "Ba2LaTaO6", "space_group": "P2_1/c", "property": "effective masses", "method": {"name": "r²SCAN without spin–orbit coupling or phonons, as the bare bands' conductivity masses, averaged over each edge's carriers at 300 K", "program": "The DFT code and BoltzTraP2 26.3.1", "known_error": "We have no test on bands as narrow as its holes', whose masses depend strongly on the functional, and whose real carriers often hop as small polarons, while in our tests the electrons' masses of 12 semiconductors were 8% off HSE06's."}, "notes": ["A carrier's mass is the harmonic mean over directions.", "The distance to the next band is the least at one k-point, among the states within 0.1 eV of the edge.", "Spin–orbit coupling on its heavy atoms can change the masses markedly.", "Coordinates of k are in the reciprocal axes of the conventional cell.", "The remaining notes are on the crystal's structure and ground state.", "In a wide-gap oxide of Ti, V, Nb, Ta, Mo or W, the gap in r²SCAN is typically 0 to 15% below the measured edge of absorption, by our tests."], "values": {"electron_mass_mₑ": 0.83, "electron_masses_by_direction_mₑ": {"along b": 0.53, "at 3° from a": 0.61, "at 3° from the normal to the ab plane": 10}, "electron_density_of_states_mass_mₑ": 1.5, "effective_density_of_conduction_states_at_300_K_per_cm3": 4.5e+19, "conduction_bottom_at": "Γ", "distance_to_the_next_conduction_band_eV": 0.0, "hole_mass_mₑ": 3.2, "hole_masses_by_direction_mₑ": {"at 10° from the normal to the ab plane": 2.6, "at 10° from a": 2.8, "along b": 5.1}, "hole_density_of_states_mass_mₑ": 8.7, "effective_density_of_valence_states_at_300_K_per_cm3": 6.5e+20, "valence_top_at": "near k = (0.39, 0.34, −0.3)", "distance_to_the_next_valence_band_eV": 0.0}, "structure": {"cell": {"a": 6.165, "b": 6.097, "c": 10.537, "beta": 125.15}, "sites": [["Ba", "4e", 0.2585, 0.0067, 0.752], ["La", "2a", 0, 0, 0], ["Ta", "2d", 0.5, 0, 0.5], ["O", "4e", 0.2029, 0.0045, 0.2737], ["O", "4e", 0.3053, 0.7222, 0.0387], ["O", "4e", 0.3227, 0.2395, 0.5391]], "relaxed_in": "r²SCAN", "starting_structure": "a calculated one from the Materials Project"}, "ground_state": {"method": "r²SCAN", "program": "dft", "energy_above_hull_meV_per_atom": 0, "magnetic_order": "none"}, "notes_on_the_results": {"notes": ["The interpolation failed our checks on a uniform k-mesh of 160 points, so these masses are from one of 480, with any finer points near the band edges."]}, "run_times": {"this_property": ["r²SCAN single point with band energies, 12 runs (20 atoms, 36 k-points): from 11 s (bands at 53 k-points) to 64 s (bands at 766 k-points) on 16 vCPUs (AMD EPYC), summing to 6.0 min.", "r²SCAN single point with band energies, 2 runs (20 atoms, 36 k-points, bands at 1 k-point): 12 to 14 s each on 4 vCPUs (AMD EPYC).", "BoltzTraP2, band interpolation and Boltzmann transport (20 atoms, 14 bands, 669 irreducible k-points): 39 s on 4 vCPUs (AMD EPYC).", "BoltzTraP2, band interpolation and Boltzmann transport (20 atoms, 14 bands, 2,163 irreducible k-points): 3.6 min on 32 vCPUs (AMD EPYC).", "Together these used 3.6 vCPU-hours."]}}